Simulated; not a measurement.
{"formula": "CeAm4N5", "space_group": "R-3m", "property": "orbital make-up of the electronic states", "method": {"name": "r²SCAN, with Löwdin's projections of the states", "program": "our DFT code", "known_error": "In our tests on 61 crystals, our DFT code and VASP agreed within 0.05 eV on a centre and 1 point on a share nine times in ten, but another choice of orbitals often changes a share by 10 to 60% of itself, and typically moves a centre by 0.1 eV, or by 0.3 for an early metal's d and 0.7 for a metal's p."}, "notes": ["Our DFT code projects the states on free atoms' orbitals, made orthogonal by Löwdin's method, and our own script averages over energy, so counts and shares are approximate.", "A shell's centre is the mean energy of the middle 80% of its filled states, over all its element's atoms, and its marks are the means around their 10% and 90% points. Its count includes its share of the bonds, so a formally empty shell has one too.", "What a shell has below the lowest energy that is counted, as in the 2s bands of N, O and F, is left out, so its count can be short.", "Energies are from the Fermi level, and states are counted down to −12 eV. A shell may have gaps between its marks, so its centre is a mean and needn't be a level. Weight in a distant band can pull a mark far out, and the centre too.", "In reality the 5f states of Am are much changed by spin–orbit coupling and by correlation, which are left out, so their figures are only a rough guide.", "Densities of states are of both spins, and are converged to about 5%, except beside narrow peaks and in dips. Those at the Fermi level are averaged over about 0.1 eV, so beside a steep edge they take in its tail.", "The rest of the states lies in shells that aren't named, such as most elements' outer s, or in no orbital, as between the atoms. Most metals' empty p shells aren't projected on, so their neighbours' counts and shares take in part of that weight.", "The d shells of Ce and Am are wide enough to take in part of the neighbours' states, so their weight in the filled states and at the Fermi level can be too high.", "These states are calculated without spin–orbit coupling, which would split Ce 4f.", "The remaining notes are on the crystal's structure and ground state.", "Nearly all the compounds of Am from which the hull is built are copies of like elements' compounds, so a missing competing phase is likelier than usual.", "r²SCAN leaves the 4f electron of trivalent Ce at the Fermi level, which can make an insulator a metal. A partly filled 4f shell has several states in r²SCAN, and a calculation can end in one that is up to 0.1 eV per atom above the lowest.", "A partly filled 5f shell has several states in r²SCAN, and a calculation can end in one that is up to 0.1 eV per atom above the lowest, with another gap and another ranking of the magnetic orders. In our tests, r²SCAN's volumes for metals with moments on americium ran from 4 to 15% too large. In our tests against measurement, r²SCAN bound trivalent americium too weakly, by about 0.8 eV for each Am atom, and tetravalent by 0.4. So it can make americium divalent where it really isn't.", "The ground state's moments on americium are the spins alone, without the orbital moments that spin–orbit coupling brings. In trivalent americium, the usual kind, the orbital moment cancels the spin, so americium may really have no moment.", "DFT can miss strong correlation in the 5f bands of americium, so the real states at the Fermi level may be quite different.", "r²SCAN can give a metal moments that are too large, or that the real one lacks, and can choose the wrong order."], "caution": "The crystal's structure or ground state is in some doubt; see the notes after the results.", "structure": {"cell": {"a": 3.555, "c": 43.496}, "sites": [["Ce", "3a", 0, 0, 0], ["Am", "6c", 0, 0, 0.1996], ["Am", "6c", 0, 0, 0.4009], ["N", "3b", 0, 0, 0.5], ["N", "6c", 0, 0, 0.0993], ["N", "6c", 0, 0, 0.3022]], "relaxed_in": "r²SCAN", "starting_structure": "a guess, made by putting other elements into another crystal's structure, with its cell estimated from like compounds, by learned potentials and a fit to DFT's volumes"}, "values": {"filled_shells": {"Ce 5d": {"electrons_per_atom": 1.7, "centre_eV": -2.81, "lower_mark_eV": -4.1, "upper_mark_eV": -0.8}, "Ce 4f": {"electrons_per_atom": 0.9, "centre_eV": -1.66, "lower_mark_eV": -3.2, "upper_mark_eV": -0.2}, "Am 6d": {"electrons_per_atom": 1.4, "centre_eV": -2.6, "lower_mark_eV": -4.2, "upper_mark_eV": -0.7}, "Am 5f": {"electrons_per_atom": 6.3, "centre_eV": -0.71, "lower_mark_eV": -1.9, "upper_mark_eV": -0.2}, "N 2p": {"electrons_per_atom": 3.8, "centre_eV": -2.72, "lower_mark_eV": -3.9, "upper_mark_eV": -1.7}}, "states_at_the_fermi_level_per_eV_per_atom": 0.92, "mean_states_per_eV_per_atom_in_ranges_from_the_fermi_level": {"−1.5 to 0 eV": 1.71, "−0.3 to 0 eV": 1.33, "0 to 0.3 eV": 0.61, "0 to 1.5 eV": 1.17}, "shares_at_the_fermi_level_percent": {"Am 5f": 75, "Am 6d": 9, "N 2p": 8, "Ce 4f": 6, "Ce 5d": 1, "the rest": 1}, "states_at_the_fermi_level_per_eV_per_atom_of_its_element": {"Ce 5d": 0.13, "Ce 4f": 0.51, "Am 6d": 0.21, "Am 5f": 1.72, "N 2p": 0.14}}, "ground_state": {"method": "r²SCAN", "program": "our DFT code", "energy_above_hull_meV_per_atom": 0, "magnetic_order": "antiferromagnetic"}, "notes_on_the_results": {"notes": ["Within 1.5 eV of the Fermi level the density of states, per eV and atom and averaged over about 0.1 eV, is highest (3.51) at −0.90 eV. It stays above half of that from −1.03 to −0.23 eV. Within 1.5 eV of the Fermi level it is lowest (0.24) at −1.40 eV.", "The remaining notes are on the crystal's structure and ground state.", "Spin–orbit coupling takes the ground state's density of states at the Fermi level from 0.92 to 1.14 per eV per atom. So large a change may come from a sharp peak, and is then unreliable."]}, "run_times": {"this_property": ["Our DFT code, r²SCAN single point with density of states (20 atoms, 12×12×12 k-mesh, 21×21×21 k-mesh for the density of states, spin-polarised): 16 min on 16 vCPUs (Intel Xeon)."]}}